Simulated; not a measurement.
{"formula": "Sc4Pd2ZnIn", "space_group": "R-3m", "property": "relaxed structure and formation energy", "method": {"name": "r²SCAN", "program": "dft", "known_error": "On alloys and other crystals with few anions or none in our tests, it missed measured formation enthalpies by 0.05 eV per atom and volumes by 1.5% on average. Its competing phases and elements may have used any of our builds. Put on one zero, their energies agreed within 0.13 meV per atom in nine of ten, but about one magnetic run in fifty ended in another state."}, "notes": ["A learned potential took the relaxation's first steps, and DFT finished it. No distortion of lower symmetry was looked for, except any that an order of spins or orbitals brings, so the crystal may be unstable against one.", "The hull is built from a list of measured and predicted phases of these elements, in the same method. Most of those were relaxed by a learned potential and then loosely by DFT, which in a few left the potential's cell as it was.", "In our tests the cohesive energies of 22 transition metals missed by 0.4 eV per atom on average, and a compound carries its elements' errors in proportion.", "The states at the Fermi level are averaged over about 0.1 eV.", "A label such as Sc1 counts that element's sites, in the structure's order.", "Our list of phases has no other structure of this formula, so none was compared."], "values": {"formation_energy_eV_per_atom": -0.657, "energy_above_hull_meV_per_atom": 52, "cohesive_energy_eV_per_atom": 4.18, "band_gap_eV": 0.0, "states_at_fermi_level_per_eV_per_atom": 0.63, "unenhanced_sommerfeld_coefficient_mJ_per_K2_per_mol_of_atoms": 1.49, "density_g_per_cm3": 6.21, "volume_Å3_per_atom": 19.15, "magnetic_order": "none", "dimensions_of_bonding": 3, "is_polar": false, "nearest_neighbours_Å": {"Sc–Zn": 2.81, "Sc–Pd": 2.86, "Sc–In": 2.96}, "neighbours": {"Sc1": "1 Zn at 2.81 Å, 4 Pd (3 at 2.87 and 1 at 2.99 Å), 3 In at 2.96 Å and 6 Sc (3 at 3.36 and 3 at 3.51 Å)", "Sc2": "4 Pd (1 at 2.86 and 3 at 2.97 Å), 3 Zn at 2.89 Å, 1 In at 3.02 Å and 6 Sc (3 at 3.26 and 3 at 3.36 Å)", "Pd": "8 Sc at 2.86 to 2.99 Å and 3 In at 3.35 Å", "Zn": "8 Sc (2 at 2.81 and 6 at 2.89 Å) [cube]", "In": "8 Sc (6 at 2.96 and 2 at 3.02 Å) and 6 Pd at 3.35 Å"}, "shortest_distances_of_other_pairs_Å": {"Pd–Zn": 3.4}, "lowest_mixture_of_other_formulas": [{"formula": "Sc3Pd2Zn", "space_group": "P4/mmm", "share_of_atoms": 0.57, "formation_energy_eV_per_atom": -0.746, "structure_is_from": "OQMD"}, {"formula": "Sc5Pd2In4", "space_group": "Pbam", "share_of_atoms": 0.275, "formation_energy_eV_per_atom": -0.746, "structure_is_by_analogy": true}, {"formula": "Sc4PdZn3", "space_group": "P4/mmm", "share_of_atoms": 0.08, "formation_energy_eV_per_atom": -0.535, "structure_is_from": "Alexandria"}, {"formula": "Sc2In", "space_group": "P6_3/mmc", "share_of_atoms": 0.075, "formation_energy_eV_per_atom": -0.477, "structure_is_from": "the Materials Project"}], "energy_above_that_mixture_meV_per_atom": 52}, "structure": {"cell": {"a": 4.767, "c": 23.356}, "sites": [["Sc", "6c", 0, 0, 0.1201], ["Sc", "6c", 0, 0, 0.3707], ["Pd", "6c", 0, 0, 0.2481], ["Zn", "3a", 0, 0, 0], ["In", "3b", 0, 0, 0.5]], "relaxed_in": "r²SCAN", "before_relaxation": {"source": "a calculated one from the Alexandria database", "space_group": "R-3m", "cell": {"a": 4.787, "c": 23.494}, "sites": [["Sc", "6c", 0, 0, 0.1201], ["Sc", "6c", 0, 0, 0.3708], ["Pd", "6c", 0, 0, 0.2482], ["Zn", "3a", 0, 0, 0], ["In", "3b", 0, 0, 0.5]]}}, "notes_on_the_results": {"notes": ["The formation energy is relative to hcp Sc (ferromagnetic in r²SCAN, unlike the real metal; the moments lower that metal by about 40 meV per Sc atom), fcc Pd (ferromagnetic in r²SCAN, unlike the real metal; the moments lower that metal by about 10 meV per Pd atom), hcp Zn and tetragonal In.", "No lower state came from starting with parallel or opposed spins."]}, "run_times": {"relaxation_and_ground_state": ["The learned potential PET-MAD, first guess at the structure, which DFT may not use (8 atoms): 12 s on 4 vCPUs (Intel Xeon).", "r²SCAN single point, 11 runs: from 9 s (8 atoms, 242 k-points, light settings) to 25 s (16 atoms, 121 k-points, spin-polarised, light settings) on 4 vCPUs (AMD EPYC), summing to 2.5 min.", "r²SCAN relaxation (8 atoms, 256 k-points, 5 steps): 18 s on 4 vCPUs (AMD EPYC).", "r²SCAN single point with band energies (8 atoms, 256 k-points, bands at 154 k-points): 15 s on 4 vCPUs (AMD EPYC).", "Together these used 13 vCPU-minutes."]}}